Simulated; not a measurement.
{"formula": "C8H16Au2N8Ni", "space_group": "C2/m", "property": "Bader charges", "method": {"name": "r²SCAN+rVV10, with Bader's analysis of the density", "program": "our DFT code", "known_error": "In our tests on over 100 crystals, our DFT code's and VASP's mean charges of an element differed by 0.01 e in the median, and by about 0.3 e at most, in perchlorates, where our DFT code's match a calculation with all the electrons."}, "notes": ["Sites are numbered by element in the order of the structure's list, and are given only where an element's atoms differ by 0.05 e or more.", "A Bader charge is not an oxidation state: in a salt it's usually smaller, and in an alloy it also counts how the atoms share the space.", "Our own script averages the atoms' charges, and gives any maximum of the density on a bond between two like atoms of a non-metal or metalloid to those atoms.", "The values leave out spin–orbit coupling.", "The remaining notes are on the crystal's structure and ground state.", "Without a U, the gap in r²SCAN+rVV10 of a compound with moments on an open d shell can be several times too narrow.", "r²SCAN+rVV10 can choose the wrong magnetic order, or give one to a crystal that really has none."], "caution": "The crystal's structure or ground state is in some doubt; see the notes after the results.", "structure": {"cell": {"a": 10.17, "b": 12.93, "c": 6.276, "beta": 120.55}, "sites": [["Ni", "2a", 0, 0, 0], ["Au", "2b", 0, 0.5, 0], ["Au", "2d", 0, 0.5, 0.5], ["C", "4h", 0, 0.3468, 0.5], ["C", "4i", 0.2837, 0, 0.9146], ["C", "8j", 0.085, 0.2152, 0.0926], ["N", "4h", 0, 0.2569, 0.5], ["N", "4i", 0.1627, 0, 0.8912], ["N", "8j", 0.1197, 0.121, 0.2443], ["H", "8j", 0.0842, 0.1322, 0.3681], ["H", "8j", 0.1188, 0.2856, 0.2045], ["H", "8j", 0.1479, 0.2115, -0.0056], ["H", "8j", 0.2344, 0.1093, 0.3431]], "relaxed_in": "r²SCAN+rVV10", "starting_structure": "a measured one from the Crystallography Open Database"}, "values": {"mean_charges_e": {"Ni": 1.24, "Au": 0.3, "C": 0.59, "N": -1.26, "H": 0.22}, "charges_of_unlike_sites_e": {"C1": 0.82, "C2": 0.86, "C3": 0.34, "N1": -1.39, "N2": -1.42, "N3": -1.12, "H1": 0.43, "H2": 0.03, "H3": 0.04, "H4": 0.39}, "mean_basin_volumes_Å3": {"Ni": 9.1, "Au": 26.2, "C": 9.8, "N": 16.5, "H": 5.2}}, "ground_state": {"method": "r²SCAN+rVV10", "program": "our DFT code", "energy_above_hull_meV_per_atom": 154, "magnetic_order": "ferromagnetic", "kind_of_order_is_decided_in_this_method": false}, "notes_on_the_results": {"notes": ["The remaining notes are on the crystal's structure and ground state.", "Its volume ends 7% smaller than in the measured structure from which it began. The calculation leaves out thermal and zero-point expansion.", "The magnetic order is undecided, since the lowest states are too close to rank with confidence."]}, "run_times": {"this_property": ["Our DFT code, r²SCAN+rVV10 single point with Bader charges (35 atoms, 128 k-points, spin-polarised): 61 s on 16 vCPUs (AMD EPYC)."]}}